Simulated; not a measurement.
{"material": "amorphous SiO₂/largely crystalline HfO₂ with an oxide layer of 75% Ca and 25% Li", "family": "dipole layers between amorphous silica and largely crystalline hafnia", "design": {"dopant": "Ca", "codopant": "Li", "share": 25}, "added_cations_1e14_per_cm2": {"Ca": 5.44, "Li": 1.81}, "method": "Learned potentials made this structure. NEP89 quenched the two films, and PET-MAD relaxed them, and then, with every mass set to 25 u, melted the middle of the stack at 5000 K, held it at 3200 K for 4.5 ps, cooled it to 1400 K in 9 ps and then to 100 K, and relaxed it. r²SCAN at 500 eV (PAW, Γ point, dipole correction) then relaxed it for up to 12 steps, towards 0.12 eV/Å. Atoms tagged 0 stayed where the potentials put them, and those tagged 2 moved as one body. The undoped stacks' and crystalline oxides' values were calculated beforehand in the DFT code, with the same PAW files. A threshold shift is the vacuum step of a blank, which is the same stack with a layer of HfO₂, less this stack's.", "check_against_measurements": "This method missed its check: for six elements, differences between mean shifts were 0.32 V off, where 0.25 was allowed and predicting no change gives 0.44. That supports a large change's direction, and not its size. The other quantities are unchecked. No measured shift was compared for Ca. No measured shift was compared for Li.", "limits": "There is no silicon channel, gate metal or fixed charge, and the layer was put at the interface by hand. The potentials have no explicit long-range electrostatics. PET-MAD's energies favour large dipoles more than r²SCAN's do, so it probably exaggerates differences between layers. The slab's free faces can set its gap. The melt's height is fixed by an assumed volume for each oxide, which the added thickness mostly repeats.", "note": "This is one small glass. Its step scatters from glass to glass by 0.6 to 1.2 V, depending on the layer, so only the mean of many is a prediction. A state's shares are as the DFT code divides it among the atoms, and another division would give other shares.", "zero_of_the_shifts": "The blank only adds HfO₂ to HfO₂, which should shift nothing, yet its vacuum step lies 0.26 ± 0.05 V from that of the stack with no layer, for an unknown cause. So the zero of these shifts is unsure by about that much, and those from the blank were mostly more negative than the measured ones.", "threshold_shift_of_all_cells_V": {"mean": -0.834, "standard_error": 0.082, "cells": 124, "mean_from_the_stack_with_no_layer": -0.563}, "r2SCAN": {"vacuum_step_hafnia_less_silica_eV": -1.508, "slab_gap_eV": 4.167, "highest_filled_state_shares": {"O": 0.95, "Si": 0.03, "Hf": 0.01, "Ca": 0.01, "Li": 0.0}, "lowest_empty_state_shares": {"O": 0.4, "Si": 0.0, "Hf": 0.6, "Ca": 0.0, "Li": 0.0}, "threshold_shift_V": 0.74, "largest_force_left_eV_per_angstrom": 0.078, "dopants": {"Ca": {"effective_coordination_number": 4.96, "oxygen_bond_angstrom": 2.376, "share_of_its_oxygens_on_Si": 0.69, "share_of_its_oxygens_on_Hf": 0.65}, "Li": {"effective_coordination_number": 2.76, "oxygen_bond_angstrom": 1.911, "share_of_its_oxygens_on_Si": 0.5, "share_of_its_oxygens_on_Hf": 0.83}}, "Si_O_Si_bridges": 39, "oxygens_on_one_Si": 19, "O_O_bonds": 0}, "structure_from_the_learned_potentials": {"cell_angstrom": [10.5, 10.5, 28.0], "elements": "O Si Si O O Si Si O O Si O O O O O O Si Si O O O O O Si O O O O O Si O O Si Si Si O O O O O Si O Si O O Si O Si O O O O O O Si Si Si O Si O Si O O O O O Si Si Si O O O O O Hf O O O O O Hf O Hf O Hf O O O O Hf O O O O O Hf O Hf Hf O Hf O O Hf Hf O O O O Hf O O Hf O O Hf Hf O Hf Hf O Hf Hf O O O Hf O O O O Hf O Hf O O Hf Hf O O O O O O Ca Ca Ca O O Ca O O Ca O Ca Li Li O O", "tags": "100010010110110111110011000011111010011100101100100110011100101100100111222212212121221211222221122221211212112212211212111111212112211222111111111111111111111", "positions_angstrom": [[9.23, 1.502, 10.214], [0.858, 0.258, 6.399], [0.683, 7.931, 6.051], [0.767, 7.976, 7.681], [9.2, 3.988, 9.997], [5.648, 7.048, 6.305], [1.409, 3.101, 6.464], [2.101, 4.865, 12.709], [6.904, 7.275, 5.253], [9.946, 3.409, 14.543], [0.508, 6.591, 17.222], [8.52, 2.298, 7.926], [2.18, 2.189, 12.632], [4.375, 5.932, 12.675], [2.857, 6.079, 7.77], [10.407, 3.55, 12.942], [1.998, 6.613, 9.181], [2.056, 0.767, 11.716], [2.444, 7.582, 12.622], [9.533, 1.868, 14.788], [10.346, 3.455, 6.206], [1.143, 9.414, 5.517], [3.03, 6.107, 10.4], [9.689, 0.12, 10.899], [4.306, 6.373, 5.649], [8.108, 4.556, 6.705], [7.948, 8.412, 7.338], [8.141, 2.042, 5.453], [6.812, 1.997, 10.103], [8.237, 2.697, 9.495], [0.532, 0.286, 11.837], [2.086, 8.26, 9.522], [2.862, 6.182, 12.085], [8.178, 8.204, 5.717], [5.36, 4.63, 12.743], [1.36, 10.481, 7.921], [1.685, 6.778, 5.523], [2.316, 1.157, 10.142], [6.24, 9.234, 9.295], [4.916, 5.241, 15.449], [8.206, 0.493, 6.007], [6.148, 6.028, 7.453], [3.37, 1.3, 16.566], [6.993, 0.261, 7.101], [1.536, 3.547, 10.561], [4.483, 6.408, 16.402], [1.627, 2.932, 8.051], [8.802, 3.104, 6.53], [10.171, 9.537, 9.725], [5.395, 8.51, 7.035], [6.852, 3.969, 8.956], [0.526, 5.959, 9.454], [5.504, 4.213, 11.174], [9.749, 0.4, 6.521], [2.838, 5.842, 6.176], [2.408, 2.656, 9.475], [9.473, 5.596, 9.953], [4.834, 1.694, 11.393], [6.639, 9.308, 7.77], [1.596, 1.596, 5.831], [1.335, 3.542, 12.175], [2.412, 4.269, 5.891], [6.774, 5.24, 13.244], [3.202, 10.389, 12.42], [9.667, 7.594, 5.527], [8.064, 9.692, 5.012], [5.363, 2.816, 10.33], [0.899, 9.18, 8.772], [7.376, 5.182, 8.022], [8.397, 6.154, 8.83], [5.914, 0.122, 13.51], [4.023, 3.0, 9.333], [4.667, 6.567, 21.177], [4.337, 8.316, 22.988], [3.188, 10.067, 22.562], [7.146, 4.817, 22.941], [8.406, 6.721, 16.959], [9.59, 8.32, 22.985], [7.189, 10.07, 20.982], [0.954, 4.903, 19.344], [0.525, 1.317, 21.455], [4.556, 2.403, 16.695], [5.782, 4.816, 21.463], [3.171, 8.265, 18.817], [3.192, 3.066, 22.559], [1.894, 4.822, 22.938], [0.979, 1.21, 19.362], [7.194, 6.561, 20.98], [3.526, 0.059, 17.655], [5.276, 3.063, 18.474], [4.665, 3.067, 21.169], [4.663, 10.069, 21.177], [9.916, 6.57, 21.172], [1.892, 1.317, 22.928], [9.589, 4.822, 22.988], [1.899, 9.907, 18.835], [9.109, 6.348, 11.332], [8.445, 6.567, 22.565], [5.78, 1.319, 21.467], [9.587, 1.313, 22.983], [8.443, 3.068, 22.57], [8.839, 9.565, 16.374], [1.939, 3.071, 20.976], [9.807, 8.301, 17.509], [4.436, 1.349, 13.338], [7.195, 3.067, 20.984], [1.976, 2.065, 16.957], [9.915, 3.071, 21.18], [10.066, 3.225, 17.865], [7.349, 10.159, 18.858], [9.909, 10.067, 21.167], [7.148, 8.316, 22.934], [9.688, 5.049, 16.886], [1.939, 10.064, 20.975], [1.944, 6.566, 20.975], [8.336, 3.073, 19.026], [7.228, 6.543, 18.805], [4.334, 1.321, 22.988], [7.63, 6.962, 12.567], [3.191, 6.566, 22.563], [3.396, 3.619, 18.727], [1.568, 3.048, 18.779], [4.795, 8.821, 17.661], [7.105, 3.228, 17.571], [8.752, 4.407, 15.164], [5.703, 6.863, 17.424], [0.53, 4.821, 21.461], [4.787, 3.378, 13.618], [1.896, 8.319, 22.932], [5.927, 8.436, 19.36], [0.808, 9.709, 17.248], [8.443, 10.066, 22.564], [7.145, 1.321, 22.943], [1.923, 6.587, 18.737], [8.702, 1.093, 18.776], [4.336, 4.813, 22.982], [0.529, 8.32, 21.457], [5.777, 8.318, 21.463], [8.686, 5.107, 18.853], [6.102, 7.897, 11.758], [6.274, 9.989, 17.208], [5.925, 1.356, 19.362], [3.157, 5.944, 17.242], [8.547, 10.024, 11.85], [10.117, 1.088, 16.804], [3.002, 4.0, 15.364], [4.245, 8.521, 13.471], [4.232, 7.946, 15.829], [5.978, 4.853, 19.354], [5.246, 7.242, 9.834], [8.424, 8.385, 18.964], [0.639, 4.096, 15.49], [8.25, 10.321, 14.132], [7.974, 8.027, 14.084], [6.434, 10.369, 11.192], [6.799, 4.572, 15.128], [7.578, 8.054, 15.852], [0.673, 8.235, 19.315], [3.371, 0.869, 15.032]]}, "structure_after_r2SCAN": {"cell_angstrom": [10.5, 10.5, 28.0], "elements": "O Si Si O O Si Si O O Si O O O O O O Si Si O O O O O Si O O O O O Si O O Si Si Si O O O O O Si O Si O O Si O Si O O O O O O Si Si Si O Si O Si O O O O O Si Si Si O O O O O Hf O O O O O Hf O Hf O Hf O O O O Hf O O O O O Hf O Hf Hf O Hf O O Hf Hf O O O O Hf O O Hf O O Hf Hf O Hf Hf O Hf Hf O O O Hf O O O O Hf O Hf O O Hf Hf O O O O O O Ca Ca Ca O O Ca O O Ca O Ca Li Li O O", "tags": "100010010110110111110011000011111010011100101100100110011100101100100111222212212121221211222221122221211212112212211212111111212112211222111111111111111111111", "positions_angstrom": [[9.797, 1.504, 10.111], [0.858, 0.258, 6.399], [0.683, 7.931, 6.051], [0.767, 7.976, 7.681], [9.422, 4.019, 9.899], [5.648, 7.048, 6.305], [1.409, 3.101, 6.464], [2.432, 4.916, 12.673], [6.904, 7.275, 5.253], [10.376, 3.461, 14.336], [1.149, 6.619, 16.954], [8.52, 2.298, 7.926], [2.496, 2.216, 12.469], [4.63, 6.141, 12.612], [2.857, 6.079, 7.77], [10.735, 3.583, 12.722], [2.097, 6.673, 9.178], [2.434, 0.821, 11.496], [2.611, 7.668, 12.695], [9.95, 1.94, 14.649], [10.346, 3.455, 6.206], [1.143, 9.414, 5.517], [3.164, 6.246, 10.404], [10.034, 0.115, 10.911], [4.306, 6.373, 5.649], [8.108, 4.556, 6.705], [7.948, 8.412, 7.338], [8.141, 2.042, 5.453], [7.311, 2.175, 10.275], [8.716, 2.585, 9.536], [0.977, 0.169, 11.676], [2.124, 8.316, 9.502], [3.072, 6.31, 12.087], [8.178, 8.204, 5.717], [5.645, 4.85, 12.622], [1.36, 10.481, 7.921], [1.685, 6.778, 5.523], [2.619, 1.284, 9.955], [6.294, 9.238, 9.304], [5.55, 5.18, 15.331], [8.206, 0.493, 6.007], [6.148, 6.028, 7.453], [3.974, 1.289, 16.214], [6.993, 0.261, 7.101], [1.892, 3.695, 10.45], [5.13, 6.424, 16.178], [1.627, 2.932, 8.051], [8.802, 3.104, 6.53], [10.176, 9.449, 9.748], [5.395, 8.51, 7.035], [6.852, 3.969, 8.956], [0.63, 6.004, 9.422], [5.743, 4.518, 11.034], [9.749, 0.4, 6.521], [2.838, 5.842, 6.176], [2.7, 2.794, 9.325], [9.598, 5.642, 9.907], [5.168, 1.981, 11.13], [6.639, 9.308, 7.77], [1.596, 1.596, 5.831], [1.702, 3.611, 12.042], [2.412, 4.269, 5.891], [7.074, 5.43, 13.124], [3.671, 10.499, 12.102], [9.667, 7.594, 5.527], [8.064, 9.692, 5.012], [5.796, 3.138, 10.074], [0.899, 9.18, 8.772], [7.376, 5.182, 8.022], [8.404, 6.122, 8.857], [6.332, 0.441, 13.298], [4.283, 3.21, 9.135], [5.374, 6.612, 20.863], [5.044, 8.361, 22.674], [3.895, 10.112, 22.248], [7.852, 4.862, 22.628], [9.046, 6.834, 16.71], [10.297, 8.365, 22.671], [7.895, 10.115, 20.669], [1.652, 4.942, 19.05], [1.231, 1.362, 21.142], [5.208, 2.338, 16.283], [6.488, 4.861, 21.15], [3.816, 8.311, 18.546], [3.898, 3.111, 22.246], [2.6, 4.867, 22.624], [1.673, 1.252, 19.032], [7.901, 6.606, 20.667], [4.145, 0.11, 17.372], [5.971, 3.062, 18.033], [5.371, 3.112, 20.855], [5.37, 10.114, 20.864], [10.622, 6.615, 20.858], [2.599, 1.362, 22.614], [10.296, 4.867, 22.675], [2.548, 9.951, 18.52], [9.292, 6.408, 11.284], [9.151, 6.612, 22.251], [6.486, 1.364, 21.153], [10.294, 1.358, 22.67], [9.149, 3.113, 22.256], [9.317, 9.784, 16.576], [2.646, 3.116, 20.662], [10.459, 8.33, 17.323], [4.802, 1.556, 13.04], [7.901, 3.112, 20.67], [2.623, 2.139, 16.61], [10.622, 3.116, 20.866], [10.733, 3.292, 17.614], [8.092, 10.181, 18.428], [10.616, 10.112, 20.853], [7.855, 8.362, 22.62], [10.295, 5.117, 16.627], [2.646, 10.109, 20.661], [2.65, 6.611, 20.662], [8.976, 3.134, 18.749], [7.894, 6.583, 18.534], [5.04, 1.366, 22.674], [7.943, 7.183, 12.572], [3.898, 6.611, 22.249], [4.093, 3.632, 18.34], [2.256, 3.094, 18.477], [5.425, 8.867, 17.392], [7.817, 3.27, 17.207], [9.256, 4.526, 14.934], [6.347, 6.911, 17.172], [1.237, 4.866, 21.147], [5.046, 3.56, 13.421], [2.602, 8.364, 22.618], [6.619, 8.524, 19.029], [1.449, 9.724, 16.933], [9.149, 10.111, 22.25], [7.852, 1.366, 22.629], [2.575, 6.635, 18.454], [9.383, 1.182, 18.61], [5.042, 4.858, 22.669], [1.235, 8.366, 21.143], [6.484, 8.363, 21.15], [9.367, 5.174, 18.57], [6.408, 8.073, 11.794], [6.846, 10.041, 16.834], [6.615, 1.426, 19.008], [3.77, 5.979, 16.969], [8.851, 10.238, 11.896], [10.777, 1.167, 16.597], [3.489, 4.125, 15.22], [4.414, 8.757, 13.431], [4.843, 7.944, 15.589], [6.688, 4.85, 19.028], [5.47, 7.2, 9.992], [9.122, 8.38, 18.804], [1.136, 4.108, 15.22], [8.452, 10.571, 14.133], [8.326, 8.268, 14.08], [6.743, 10.515, 11.071], [7.346, 4.61, 14.908], [8.037, 8.222, 15.831], [1.326, 8.28, 19.012], [3.86, 0.705, 14.733]]}, "run_times": ["melt and quench of 2 cells with the learned potential PET-MAD, 64 runs (159 atoms): 1,928 to 5,851 s each on 4 vCPUs (AMD EPYC, Intel Xeon).", "r²SCAN relaxation, 124 runs (159 atoms): 124 to 1,254 s each on 16 vCPUs (AMD EPYC, Intel Xeon).", "HSE06 single point, 4 runs (159 atoms): 362 to 1,818 s each on 16 vCPUs (AMD EPYC, Intel Xeon)."]}